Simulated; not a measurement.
{"formula": "AgZn6Al3", "space_group": "P-3m1", "property": "plasma frequency and Fermi velocity", "method": {"name": "r²SCAN", "program": "The DFT code and BoltzTraP2 26.3.1", "known_error": "In our tests on 28 metals, its plasma frequencies missed the measured ones by 13% in the median and were mostly too high, most of all in the magnets Fe and FeSn, at 1.7 and 2.6 times the measured."}, "notes": ["BoltzTraP2 interpolated the bands from 8602 irreducible k-points. The sums over the Fermi surface are at 300 K, without spin–orbit coupling. The plasma frequency is Drude's, unscreened. All electrons are taken to have one mean free path λ, which isn't calculated. Correlations that make electrons heavier are left out."], "structure": {"cell": {"a": 2.848, "c": 21.595}, "sites": [["Ag", "1a", 0, 0, 0], ["Zn", "2d", "1/3", "2/3", 0.1016], ["Zn", "2d", "1/3", "2/3", 0.3993], ["Zn", "2d", "1/3", "2/3", 0.6977], ["Al", "1b", 0, 0, 0.5], ["Al", "2c", 0, 0, 0.2015]], "relaxed_in": "r²SCAN", "starting_structure": "a calculated one from the Alexandria database"}, "values": {"plasma_frequency_eV": 8.22, "rms_fermi_velocity_1e5_m_per_s": 12.3, "resistivity_times_mean_free_path_1e-16_ohm_m2": 9.46, "lowest_plasma_frequency_eV": 7.45, "highest_plasma_frequency_eV": 8.57, "resistivity_times_mean_free_path_along_best_axis_1e-16_ohm_m2": 8.88, "resistivity_times_mean_free_path_along_worst_axis_1e-16_ohm_m2": 10.9}, "ground_state": {"method": "r²SCAN", "program": "dft", "energy_above_hull_meV_per_atom": 30, "magnetic_order": "none"}, "notes_on_the_results": {"notes": ["The plasma frequency is 8.57 eV in the ab plane and 7.45 along c, with a root mean square of 8.22. On their own k-mesh, these sums have 0.26 states per eV and atom at the Fermi level.", "The resistivity times λ is 8.88 × 10⁻¹⁶ Ω m² in the ab plane and 10.9 along c, with a harmonic mean of 9.46."]}, "run_times": {"this_property": ["r²SCAN single point with band energies (10 atoms, 392 k-points, bands at 81 k-points): 19 s on 4 vCPUs (AMD EPYC).", "r²SCAN single point with band energies, 23 runs (10 atoms, 392 k-points): from 8 s (bands at 148 k-points) to 18 s (bands at 860 k-points) on 16 vCPUs (AMD EPYC), summing to 5.5 min.", "BoltzTraP2, band interpolation and Boltzmann transport, 4 runs (10 atoms, 7 bands): from 13 s (415 irreducible k-points) to 25 s (1,106 irreducible k-points) on 4 vCPUs (AMD EPYC), summing to 71 s.", "BoltzTraP2, band interpolation and Boltzmann transport, 2 runs (10 atoms, 7 bands): 62 s (3,234 irreducible k-points) and 5.9 min (8,602 irreducible k-points) on 32 vCPUs (AMD EPYC).", "Together these used 5.3 vCPU-hours."]}}